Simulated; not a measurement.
{"film": "amorphous In–Ga–Zn oxide (In:Ga:Zn = 2:1:3)", "defect": "one H in an oxygen vacancy", "method": "Plane-wave PAW DFT in VASP 6.6.1, with the potentials In_d, Ga_d_GW, Zn, O and H, at 450 eV, in a periodic amorphous cell of about 72 metal atoms, made self-consistent at the one k-point (¼, ¼, ¼). Each run begins with a rough one in PBEsol, which in a charged cell gives a BRMIX warning, as it starts from neutral atoms. Every run is a single point at a structure that r²SCAN relaxed in our DFT code, in a cell that a learned potential had quenched. A defect's structure is a minimum from a search about one site. It needn't be the lowest there, nor its charge the stable one. The cell has one defect for about 100 O, and a uniform background cancels any charge. Its O are matched to the perfect film's by the least movement, which also names any vacant site, and a distance from the defect is from the nearest of that site and its H. r²SCAN and LAK are meta-GGAs, and HSE06 is a screened hybrid. A shift is a core electron's binding energy, as XPS sees it, less its element's mean in the perfect cell. An initial-state shift has no hole, and is that of the depth of r²SCAN's 1s level, for the metals too. A shift with the hole comes from the cost in total energy of taking an electron from one atom's O 1s, In 3d, Ga 2p or Zn 2p shell and out of the cell, while the valence electrons relax, without spin, and the atoms and the other core electrons are held. That cost less the 1s level's depth is set against its mean over eight O, or two atoms of that metal, drawn at random from the perfect cell, and the difference is added to the initial-state shift. A defect's cell is aligned with the perfect one on the levels of the half of the atoms that lie furthest from the defect. The atoms described are any hydroxyl's O, the nearest metal to any H on metal and, where electrons are trapped, the nearby metal or pair of metals whose spheres gain most s electrons in r²SCAN. Beside an H, those must also match the metals that hold the electrons in our DFT code. If that leaves no O or no metal, the most changed one is added, which is that within 4 Å whose 1s level the defect moves most, up or down. In, Ga and Zn count as bonded to O within 2.65, 2.35 and 2.5 Å, and to H within 2.45, 2.2 and 2.25, and H to O within 1.3.", "film's_making": "The film is modelled by 7 cubic, periodic and stoichiometric cells of 162 atoms, with no surface and no hydrogen of their own. A learned potential cooled each from a melt, at 10 K/ps from 1,900 to 700 K, at no pressure. 3 more of this film's cells were dropped for beginning to crystallise. r²SCAN relaxed the cells to zero pressure, though a cube keeps a shear stress of about 1 GPa, and aged them: it put a vacancy (neutral, and +2) or a proton at each O, or a hydride beside each metal atom, relaxed, undid that and relaxed again, and kept any form that was over 0.04 eV lower with no O–O or metal–metal bond. A wider search can still find lower ones. A sputtered or ALD film isn't made so, and its structure may differ.", "known_errors": "An initial-state shift can have the wrong sign beside a defect: in our first 450 or so defects, r²SCAN's hole added 0.4 to 1.0 eV at a hydroxyl, and took 0.3 to 1.0 eV from a metal with trapped electrons, 0.2 ± 0.1 from a hydride's metal and 0.1 ± 0.2 from an O beside a vacancy. Beside a charged defect that was alone, with no free carriers, the shifts would be roughly 0.2 eV higher for each positive charge and lower for each negative one, which can be 100% of them, and that isn't added. The few drawn atoms leave the zero of the shifts with a hole unsure by about 0.04 eV, or 8% of a shift of 0.5 eV. In five defects' cells, a cutoff of 600 eV or four k-points moved r²SCAN's shifts by at most 0.01 eV, or 2% of their mean size. Between gases, such shifts were within about 5% of those of PySCF with all electrons, though each metal had only two or three gases. No larger cell was tried, and no second code has repeated a film.", "lab_check": "Against hydroxyls' measured O 1s shifts in eight crystalline hydroxides and oxyhydroxides, r²SCAN's were 14% (0.16 eV) off on average, mostly too small, which passes our bar of 25%. LAK's and HSE06's were 12% off. In amorphous InGaZnO₄, ZnGa₂O₄ and ZnAl₂O₄, seven separations of O 1s from a metal's line, less the same in that metal's own oxide, were 92% (0.23 eV) off in r²SCAN, which misses that bar, though the sources themselves scatter by 0.1 to 0.3 eV. The shifts of metal–metal bonds in GaSe and InSe had the right sign and were 33% too small, but are too few for a test. No shift at a vacancy or a hydride was checked.", "series": "XPS shifts: single H atoms in oxygen vacancies in amorphous In–Ga–Zn oxide (In:Ga:Zn = 2:1:3)", "cell": {"name": "cell 7, site 80", "atoms_with_no_defect": "In24 Ga12 Zn36 O90", "side_Å": 12.76, "film's_density_g/cm³": 6.06}, "charge": "−1", "hydrogen_is": "H on metal", "metals_about_the_vacant_site_in_the_perfect_film": "GaZn2", "atoms_within_4_Å_of_the_defect_or_described_below,_by_their_numbers_in_this_cell,_xyz_in_Å": "the vacant site: 0.68 -1.89 -0.98; H 161: 0.00 0.00 0.00; Ga 33: -1.09 -0.98 0.49; In 4: 1.37 -1.12 -2.16; In 16: 1.91 -2.49 0.14; Zn 65: 1.49 1.18 0.51; O 156: -0.38 -2.68 0.94; O 78: 1.64 1.06 -1.49; Zn 40: 0.37 -4.18 -2.07; O 100: -0.50 -0.78 -2.97; O 133: -0.13 2.46 1.06; O 151: 2.28 -0.46 1.34; O 74: -1.58 1.72 -1.34; O 146: -1.75 -0.47 2.11; O 123: -2.57 -1.27 -0.60; O 98: -1.50 -3.64 -1.86; Zn 50: -0.92 1.25 2.54; O 91: 1.66 -4.69 -0.51; O 109: 0.94 -3.23 -3.68; Zn 68: -2.11 -1.72 -2.45; Ga 34: -1.33 3.10 -0.18; In 13: 0.18 2.32 -2.47; O 105: 3.34 -0.66 -2.99; In 22: -2.04 -3.89 0.17; O 82: 4.16 -2.17 -0.18; O 85: 2.48 -3.24 2.01; Zn 64: 1.90 -1.44 2.95; Zn 69: -3.95 -0.09 -0.02; O 83: 2.74 2.52 1.33; O 121: 0.82 1.88 3.43", "about_this_form": ["This form is a minimum in r²SCAN, but not in HSE06. Relaxing it in HSE06 in our DFT code led to another structure, with a move of 0.9 Å and a formation energy about 0.3 eV lower. All values here, HSE06's included, are at r²SCAN's structure.", "Its H is bonded as at charge +1, and metals nearby trap the two further electrons. Except in Ga-rich films with no In, such forms nearly always lie over their site's form at +1 in HSE06, even with the Fermi level at the conduction edge.", "The film doesn't go back once this defect is undone, so its changes include a lasting rearrangement."], "atoms": [{"line": "O 1s of atom 133", "is": "the most changed O within 4 Å", "neighbours_(and_how_many_O_each_metal_has)": "Ga at 1.85 Å (4 O), Zn at 2.06 Å (4 O), Zn at 2.13 Å (4 O), In at 2.17 Å (6 O)", "from_the_defect_Å": 2.68, "in_the_perfect_film": "Ga at 1.81 Å (4 O), Zn at 2.03 Å (4 O), In at 2.07 Å (5 O)", "moved_from_there_Å": 0.42, "initial-state_shift_in_r²SCAN_eV": 0.36, "of_which_the_change_from_the_perfect_film_eV": 0.73, "shift_with_the_hole_eV": {"r²SCAN": 0.36, "LAK": 0.35, "HSE06": 0.38}}, {"line": "Ga 2p of atom 33", "is": "the nearest metal to an H on metal", "neighbours": "O at 1.82, 1.86 and 1.90 Å; H at 1.55 Å; nearest metal Zn at 3.04 Å", "from_the_defect_Å": 1.55, "in_the_perfect_film": "O at 1.78, 1.84, 1.85 and 1.92 Å; nearest metal Zn at 3.04 Å", "moved_from_there_Å": 0.56, "initial-state_shift_in_r²SCAN_eV": 0.04, "of_which_the_change_from_the_perfect_film_eV": 0.2, "shift_with_the_hole_eV": {"r²SCAN": -0.21, "LAK": -0.23, "HSE06": -0.26}}, {"line": "In 3d of atom 4", "is": "a metal with a share of the trapped electrons", "neighbours": "O at 2.06, 2.19, 2.30 and 2.64 Å; nearest metal In at 2.73 Å", "from_the_defect_Å": 1.56, "in_the_perfect_film": "O at 2.02, 2.08, 2.10, 2.30 and 2.31 Å; nearest metal Zn at 3.24 Å", "moved_from_there_Å": 0.6, "s_electrons_gained_in_r²SCAN": 0.14, "initial-state_shift_in_r²SCAN_eV": 0.43, "of_which_the_change_from_the_perfect_film_eV": 0.12, "shift_with_the_hole_eV": {"r²SCAN": -0.11, "LAK": -0.11, "HSE06": -0.1}}, {"line": "In 3d of atom 16", "is": "a metal with a share of the trapped electrons", "neighbours": "O at 2.10, 2.30, 2.30, 2.39 and 2.43 Å; nearest metal In at 2.73 Å", "from_the_defect_Å": 1.76, "in_the_perfect_film": "O at 2.06, 2.06, 2.13, 2.19 and 2.21 Å; nearest metal Zn at 2.95 Å", "moved_from_there_Å": 0.35, "s_electrons_gained_in_r²SCAN": 0.1, "initial-state_shift_in_r²SCAN_eV": 0.29, "of_which_the_change_from_the_perfect_film_eV": 0.21, "shift_with_the_hole_eV": {"r²SCAN": -0.23, "LAK": -0.22, "HSE06": -0.25}}], "other_atoms_within_4_Å": {"columns": "the atom (and its neighbours), its distance from the defect in Å, its initial-state shift in r²SCAN, and the change in that from the perfect film, in eV", "rows": ["Zn 65 (4 O and 1 H, was 4 O) 1.97 0.27 0.47", "O 156 (In2GaZn, was InGaZn) 2.33 0.24 0.52", "O 78 (In2Zn2) 2.46 0.30 -0.06", "Zn 40 (4 O, was 5 O) 2.56 0.17 0.28", "O 100 (In2Zn) 2.57 -0.29 0.10", "O 151 (InZn3) 2.68 0.06 0.13", "O 74 (InGaZn) 2.69 -0.30 -0.07", "O 146 (Ga2Zn, was GaZn2) 2.78 -0.33 0.11", "O 123 (GaZn2) 2.93 0.02 -0.04", "O 98 (In2Zn2) 2.94 0.14 0.12", "Zn 50 (4 O) 2.98 -0.05 0.33", "O 91 (In4Zn) 3.00 0.25 0.05", "O 109 (InGaZn2) 3.03 0.11 -0.28", "Zn 68 (4 O) 3.16 -0.16 0.01", "Ga 34 (4 O) 3.38 0.02 0.19", "In 13 (5 O) 3.39 -0.10 0.00", "O 105 (In3Zn) 3.55 0.34 -0.13", "In 22 (5 O) 3.57 0.10 0.16", "O 82 (In2Zn2) 3.58 0.23 -0.39", "O 85 (In2Zn2) 3.74 -0.25 -0.09", "Zn 64 (4 O) 3.79 0.15 -0.07", "Zn 69 (3 O) 3.95 0.43 -0.08", "O 83 (In2GaZn, was InGaZn) 3.96 0.26 0.25", "O 121 (In3Zn) 4.00 -0.16 0.06"]}, "initial-state_shifts_in_r²SCAN_of_the_cell's_89_O": {"mean_change_from_the_perfect_film_of_the_16_within_4_Å_eV": 0.06, "greatest_eV": {"here": 0.93, "at_the_same_sites_in_the_perfect_film": 0.89}, "number_over_+0.8_eV": {"here": 2, "at_the_same_sites_in_the_perfect_film": 1}}, "rough_addition_to_the_shifts_beside_the_defect_if_it_were_alone,_with_no_background_or_free_carriers,_as_a_point_charge_in_the_film's_calculated_static_permittivity_eV": -0.18, "mean_seconds_for_one_hole_on_16_vCPUs,_with_the_last_two_starting_from_r²SCAN's_orbitals": {"the start in PBEsol": 230, "r²SCAN": 390, "LAK": 466, "HSE06": 2589}, "run_times": ["r²SCAN ground state, with core levels and field gradients, in VASP, 2 runs (162 atoms): 348 to 465 s each on 16 vCPUs (AMD EPYC, Intel Xeon).", "single points with a core hole in r²SCAN, then LAK, then HSE06, in VASP, 4 runs (162 atoms): 2,964 to 4,037 s each on 16 vCPUs (AMD EPYC, Intel Xeon).", "LAK ground state, with core levels and field gradients, in VASP (162 atoms): 719 s on 16 vCPUs (AMD EPYC).", "HSE06 ground state, with core levels and field gradients, in VASP (162 atoms): 2,796 s on 16 vCPUs (AMD EPYC)."]}